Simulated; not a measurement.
{"formula": "ZrNb4", "space_group": "C2/m", "property": "orbital make-up of the electronic states", "method": {"name": "r²SCAN, with Löwdin's projections of the states", "program": "our DFT code", "known_error": "In our tests on 61 crystals, our DFT code and VASP agreed within 0.05 eV on a centre and 1 point on a share nine times in ten, but another choice of orbitals often changes a share by 10 to 60% of itself, and typically moves a centre by 0.1 eV, or by 0.3 for an early metal's d and 0.7 for a metal's p."}, "notes": ["Our DFT code projects the states on free atoms' orbitals, made orthogonal by Löwdin's method, and our own script averages over energy, so counts and shares are approximate.", "A shell's centre is the mean energy of the middle 80% of its filled states, over all its element's atoms, and its marks are the means around their 10% and 90% points. Its count includes its share of the bonds, so a formally empty shell has one too.", "Energies are from the Fermi level, and states are counted down to −17 eV. A shell may have gaps between its marks, so its centre is a mean and needn't be a level. Weight in a distant band can pull a mark far out, and the centre too.", "Densities of states are of both spins, and are converged to about 5%, except beside narrow peaks and in dips. Those at the Fermi level are averaged over about 0.1 eV, so beside a steep edge they take in its tail.", "The rest of the states lies in shells that aren't named, such as most elements' outer s, or in no orbital, as between the atoms. Most metals' empty p shells aren't projected on, so their neighbours' counts and shares take in part of that weight."], "structure": {"cell": {"a": 13.957, "b": 4.645, "c": 2.946, "beta": 98.01}, "sites": [["Zr", "2a", 0, 0, 0], ["Nb", "4i", 0.2032, 0, 0.7986], ["Nb", "4i", 0.3958, 0, 0.5593]], "relaxed_in": "r²SCAN", "starting_structure": "a calculated one from the Alexandria database"}, "values": {"filled_shells": {"Zr 4d": {"electrons_per_atom": 3.1, "centre_eV": -1.57, "lower_mark_eV": -3.1, "upper_mark_eV": -0.2}, "Nb 4d": {"electrons_per_atom": 4.3, "centre_eV": -1.59, "lower_mark_eV": -3.1, "upper_mark_eV": -0.3}}, "states_at_the_fermi_level_per_eV_per_atom": 1.49, "mean_states_per_eV_per_atom_in_ranges_from_the_fermi_level": {"−1.5 to 0 eV": 1.53, "−0.3 to 0 eV": 1.69, "0 to 0.3 eV": 1.28, "0 to 1.5 eV": 0.76}, "shares_at_the_fermi_level_percent": {"Nb 4d": 69, "Zr 4d": 17, "the rest": 14}, "states_at_the_fermi_level_per_eV_per_atom_of_its_element": {"Zr 4d": 1.25, "Nb 4d": 1.29}}, "ground_state": {"method": "r²SCAN", "program": "our DFT code", "energy_above_hull_meV_per_atom": 64, "magnetic_order": "none"}, "notes_on_the_results": {"notes": ["Within 1.5 eV of the Fermi level the density of states, per eV and atom and averaged over about 0.1 eV, is highest (1.91) at −1.30 eV. It stays above half of that from −1.63 to +0.42 eV, which reaches beyond those 1.5 eV. Within 1.5 eV of the Fermi level it is lowest (0.46) at +1.20 eV.", "The remaining notes are on the crystal's structure and ground state.", "The crystal's relaxation began in space group P-1 with 5 atoms in the primitive cell, and ended within 0.03 Å of the higher symmetry of space group C2/m."]}, "run_times": {"this_property": ["Our DFT code, r²SCAN single point with density of states (5 atoms, 480 k-points, 3,300-point k-mesh for the density of states): 38 s on 16 vCPUs (AMD EPYC)."]}}